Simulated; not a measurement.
{"formula": "Er2SiO4Se", "space_group": "Pbcm", "property": "large polarons", "method": {"name": "r²SCAN, by Fröhlich's model and Feynman's solution of it, from the band masses, the Born charges and the vibrations at Γ", "program": "our DFT code", "known_error": "In our tests on six simple semiconductors and halides, the electrons' coupling lay within 20% of the value that follows from measurements in five (listed by Devreese, arXiv:cond-mat/0004497) and was half of it in CuCl (whose measured phonon we took from memory), and holes, edges of d or f bands and compounds of Pb, Bi or Po weren't tested; none of those tests used our PAW files with 4f in the core."}, "notes": ["Spin–orbit coupling is left out. Where an edge is made of the levels of Se, other than s levels, it can change that carrier's mass severalfold, and the other values change with the mass.", "With 4f held in the core, the band edges are those of the other electrons, and the real crystal may have a 4f level between them.", "Masses are in electron masses, at the polar phonons' energy from each band edge, and α is the Fröhlich coupling. The model leaves out short-range forces, which can trap a carrier whatever its α.", "Here k is in the reciprocal vectors of the cell that is given.", "The remaining notes are on the crystal's structure and ground state.", "Er is calculated as trivalent, with its 4f electrons held in the core, so their moment and levels are left out. Its PAW file is pslibrary's, regenerated with an added f projector that was set by agreement with VASP.", "The gap in r²SCAN is usually too narrow, but the 4f levels that are left out, above all Pr's and Tb's, can really lie inside a wide gap, and make the real one narrower still."], "caution": "Some of these results are doubtful; see the notes after them.", "values": {"electron_frohlich_coupling": null, "electron_polaron_binding_meV": null, "electron_polaron_mass_m_e": null, "hole_frohlich_coupling": 4.17, "hole_polaron_binding_meV": 190, "hole_polaron_mass_m_e": null, "mean_longitudinal_polar_phonon_meV": 42}, "structure": {"cell": {"a": 5.948, "b": 6.859, "c": 10.692}, "sites": [["Er", "4c", 0.1079, 0.25, 0], ["Er", "4d", 0.368, 0.5272, 0.25], ["Si", "4c", 0.6126, 0.25, 0], ["O", "8e", 0.2229, 0.5674, 0.0317], ["O", "8e", 0.4446, 0.2414, 0.6212], ["Se", "4d", 0.0751, 0.871, 0.25]], "relaxed_in": "r²SCAN", "starting_structure": "a calculated one from the Materials Project"}, "ground_state": {"method": "r²SCAN", "program": "our DFT code", "energy_above_hull_meV_per_atom": 2, "magnetic_order_without_4f_moments": "none"}, "notes_on_the_results": {"notes": ["ε∞ is 4.75 and ε₀ is 18.6, and 1/ε∞ − 1/ε₀, as a mean over directions, is 0.156. The longitudinal polar modes that screen most lie between 18 and 120 meV. One mean stands for them only roughly.", "Electrons, at Γ: the conductivity mass is 1.1, and α uses ⟨√m⟩² = 1.0, over 2 bands. Summed over the polar modes, α is 2.98, and with a mean phonon of 43 meV the length √(ħ/2mω) is 9.3 Å. The polaron is bound by 133 meV, and its mass is 2.2. With the band's anisotropy, the coupling is taken to add to the polaron's mass as α = 3.35 would in a round band. The bands' mixing, which is left out, would make the polaron heavier. By direction and band, the masses run from about 0.33 to 3.4 or more, so one mass stands for them only roughly. None of these numbers for the electrons counts as a value, since in r²SCAN another valley at the zone-boundary point k = (0.5, 0, 0), or a flat stretch of the band, lies within 0.05 eV of their edge, and the model leaves that out.", "Holes, at Γ: the conductivity mass is 0.95, and α uses ⟨√m⟩² = 2.0. Summed over the polar modes, α is 4.17, and with a mean phonon of 43 meV the length √(ħ/2mω) is 6.7 Å. The polaron is bound by 190 meV, and its mass is 21. With the band's anisotropy, the coupling is taken to add to the polaron's mass as α = 7.56 would in a round band. By direction and band, the masses run from about 0.32 to 12 or more, so one mass stands for them only roughly. The polaron's mass counts as no value, since at so strong a coupling it rises steeply with any error in α, and the carrier may trap itself."]}, "run_times": {"this_property": ["Our DFT code, r²SCAN DFPT Γ-point phonons, permittivity and Born charges with their ground state (32 atoms, 24 k-points, 192-point k-mesh for the field's response in a reduced basis): 26 min on 16 vCPUs (Intel Xeon).", "Our DFT code, r²SCAN single point with band energies, 3 runs (32 atoms, 24 k-points): from 7 s to 17 s (both of those: bands at 14 k-points) on 16 vCPUs, summing to 40 s.", "Together these used 7.1 vCPU-hours."]}}